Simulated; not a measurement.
{"formula": "TaFe4Al", "space_group": "F-43m", "property": "magnetocrystalline anisotropy and orbital moments", "method": {"name": "r²SCAN with spin–orbit coupling, by second variation with a local stand-in for r²SCAN's exchange–correlation kernel in the spins' response", "program": "dft", "known_error": "We haven't tested its orbital moments against measurements."}, "notes": ["Orbital moments are means over a site's atoms, within atomic spheres, in second variation, and positive where parallel to the atom's spin.", "The finest k-mesh has 512 points, with 55 empty bands and a smearing of 0.1 eV.", "The remaining notes are on the crystal's structure and ground state.", "r²SCAN puts the magnetic metals Cr, Fe and Co too low in energy beside many of their compounds, so one that has been made can seem unstable, most of all where that element is among its competing phases.", "The magnetic orders were compared without spin–orbit coupling, which is strong on Ta, and can change which is lowest.", "r²SCAN can give a metal moments that are too large, or that the real one lacks, and can choose the wrong order."], "values": {"anisotropy_constant_MJ_per_m3": null, "spin_magnetisation_T": 1.15, "orbital_moments_μB": {"spins along a": {"Ta": -0.044, "Fe": 0.05}}}, "structure": {"cell": {"a": 6.76}, "sites": [["Ta", "4a", 0, 0, 0], ["Fe", "16e", 0.6246, 0.6246, 0.6246], ["Al", "4c", 0.25, 0.25, 0.25]], "relaxed_in": "r²SCAN", "starting_structure": "a calculated one from the Alexandria database"}, "ground_state": {"method": "r²SCAN", "program": "dft", "energy_above_hull_meV_per_atom": 47, "magnetic_order": "ferrimagnetic"}, "notes_on_the_results": {"notes": ["Spin–orbit coupling is added to the collinear state by second variation. In r²SCAN the spin moments within atomic spheres are Ta −0.71, Fe 2.28, Al −0.11 μB.", "The crystal and its order are cubic, so to second order in the coupling no direction is favoured. The fourth-order constant that is left isn't calculated. In a metal it is usually some hundredths of a MJ/m³, but can be much more where an atom has a large orbital moment."]}, "run_times": {"this_property": ["r²SCAN single point with force-theorem magnetic anisotropy (6 atoms, 8×8×8 k-mesh, spin-polarised): 30 s on 4 vCPUs (AMD EPYC)."]}}